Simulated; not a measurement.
{"formula": "KCuF3", "space_group": "I4/mcm", "property": "the electronic and static permittivities, Born charges and optical vibrations at Γ", "method": {"name": "the dielectric response, starting from the crystal as relaxed in PBEsol", "program": "our DFT code", "as_run": ["Our DFT code calculated the response to a field and the vibrations at Γ by perturbation theory in PBEsol, for the relaxed crystal, in its magnetic order."], "in_general": "Perturbation theory gives the electronic permittivity and, except in most magnets, the Born charges. Where it can't take the ground state's functional, another stands in. Harmonic vibrations give the ions' part. Against measurements, r²SCAN's electronic permittivity was typically 5% off (HSE06's 2%), at worst 31% high or 66% low, and the top frequency 3%. Across 120 crystals, r²SCAN's static permittivity was typically 4% off below 20, and 21% above. Our DFT code gives the electrons' response and force constants. A repeat uses VASP. Our own scripts take slopes where runs give only forces or Berry phases, impose symmetry and sum rules, find the modes, and apply Gonze and Lee's formulas.", "caveats": ["In our tests r²SCAN's ε∞ was 7% above measurement in GaAs, but 29% in Cu₂O, whose band edge has d states.", "The ground state's runs didn't search the filling of the open d or f shell, so a state of lower energy, perhaps with a gap, may have been missed."]}, "notes": ["Our DFT code calculated the response to a field and the vibrations at Γ by perturbation theory in PBEsol, for the relaxed crystal, in its magnetic order."], "caution": "Some of these results are doubtful; see the notes after them.", "structure": {"cell": {"a": 5.776, "c": 7.835}, "sites": [["K", "4a", 0, 0, 0.25], ["Cu", "4d", 0, 0.5, 0], ["F", "4b", 0, 0.5, 0.25], ["F", "8h", 0.234, 0.734, 0]], "relaxed_in": "PBEsol", "starting_structure": "a measured one from the Crystallography Open Database"}, "values": {"electronic_permittivity": null, "static_permittivity": null, "refractive_index": null, "birefringence": null, "lowest_optical_vibration_at_Γ_in_cm⁻¹": null, "highest_vibration_at_Γ_without_the_longitudinal_shift_in_cm⁻¹": null, "highest_vibration_at_Γ_with_the_longitudinal_shift_in_cm⁻¹": null}, "notes_on_the_results": {"notes": ["This tool's values are printed only as calculated, and are too unsure to count as results. In PBEsol the gap is only 0.06 eV, under our limit of 0.1 eV, below which the response to a field may not be converged.", "Electronic permittivity ε∞, with the ions held: 21.32 in the plane of a and b and 16.84 along c, with a mean of 19.82. Well below the gap and above the vibrations, the mean gives a refractive index of 4.452, and the birefringence is 0.514, with the lower index for a field along c. In PBEsol, whose gaps are usually too narrow, the least direct gap is only 0.13 eV, so the index and the figures that follow from it may be too large. In our tests r²SCAN's ε∞ was 7% above measurement in GaAs, but 29% in Cu₂O, whose band edge has d states.", "Born charges in e, as means over directions: K +1.23, Cu +1.94 (principal values +0.56, +2.26 and +3.00), F1 −1.00 (principal values −1.94, −0.54 and −0.54), F2 −1.08 (principal values −1.64, −0.85 and −0.77).", "Static permittivity, with the ions free and the cell held: 25.7 in the plane of a and b and 21.1 along c, with a mean of 24.2. Of the 4.38 that the ions add to the mean, 1.73 comes from the vibration at 121 cm⁻¹ (kinetic energy 75% K, 13% Cu and 13% F), 0.74 from that at 122 cm⁻¹ (75% K and 15% Cu) and 0.44 from that at 460 cm⁻¹ (72% F and 28% Cu). The polar vibrations' mean frequency, weighted by what each adds and taken over inverse squares, is 149 cm⁻¹.", "Optical vibrations at Γ, without the longitudinal shift, run from 68 to 472 cm⁻¹, and number 27. The lowest one's kinetic energy is 99% F, and the highest one's 83% F and 17% Cu. With the field that a long polar wave brings, the highest frequency in any direction is 484 cm⁻¹."], "on_the_method": {"caveats": ["This tool's values are printed only as calculated, and are too unsure to count as results.", "In PBEsol, whose gaps are usually too narrow, the least direct gap is only 0.13 eV, so the index and the figures that follow from it may be too large."]}}, "run_times": {"this_calculation": ["Our DFT code, PBEsol DFPT Γ-point phonons, permittivity and Born charges with their ground state (20 atoms, 150 k-points, 1,960-point k-mesh for the field's response in a reduced basis, spin-polarised): 19 min on 16 vCPUs (AMD EPYC)."]}}